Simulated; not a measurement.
{"formula": "LaAg", "space_group": "Pm-3m", "property": "relaxed structure and ground state", "method": {"name": "PBE0", "program": "dft", "in_general": "The crystal is relaxed with density functional theory in a plane-wave PAW code, using PBE0, a hybrid functional with a quarter of exact exchange, with spin. DFT starts from a learned potential's guess (PET-MAD or PET-OMat) where that lies near the starting structure, and from the starting structure too where the guess goes far. A few collinear magnetic orders are tried wherever a moment survives, and the relaxation keeps the starting symmetry unless such an order lowers it. All this is at 0 K, for perfectly ordered crystals, without zero-point energy, spin–orbit coupling, a Hubbard U or long-range dispersion forces. Here r²SCAN relaxes each crystal first and searches its magnetic orders. PBE0 then relaxes it again on a coarser k-mesh, and its energy is corrected to the usual mesh by the change that r²SCAN shows between the two. In HSE06, where we tested it, that leaves an error of about 2 meV per atom in an insulator, and up to 20 in a metal. Where both functionals give a crystal no moments and a gap of over 0.15 eV, and r²SCAN shows that the coarser mesh displaces its structure, that is corrected in the same way."}, "notes": ["PBE0 began from r²SCAN's result, and ran on a coarser k-mesh. Its energy is corrected to the usual mesh by the change that r²SCAN shows between the two, which in a metal leaves it uncertain by 5 to 20 meV per atom."], "structure": {"cell": {"a": 3.839}, "sites": [["La", "1a", 0, 0, 0], ["Ag", "1b", 0.5, 0.5, 0.5]], "relaxed_in": "PBE0", "starting_structure": "a calculated one from the Materials Project", "before_relaxation": {"space_group": "Pm-3m", "cell": {"a": 3.811}, "sites": [["La", "1a", 0, 0, 0], ["Ag", "1b", 0.5, 0.5, 0.5]]}}, "values": {"volume_Å3_per_atom": 28.28, "density_g_per_cm3": 7.25, "formation_energy_eV_per_atom": -0.283, "band_gap_eV": 0.0, "magnetic_order": "none"}, "notes_on_the_results": {"notes": ["Relaxed LaAg: space group Pm-3m, 2 atoms in the primitive cell, 28.28 Å³ per atom, 7.25 g/cm³", "Neighbours: La has 8 Ag at 3.32 Å and 6 La at 3.84 Å. Ag has 8 La at 3.32 Å [cube]. The shortest Ag–Ag distance is 3.84 Å.", "Formation energy: −0.283 eV per atom, from double hcp La (space group P6_3/mmc) and fcc Ag (space group Fm-3m).", "Magnetism: no moments. No lower state with moments came from a search in r²SCAN.", "r²SCAN had relaxed the crystal to 27.79 Å³ per atom.", "Band gap (PBE0): none, so it is a metal."]}, "run_times": {"this_calculation": ["The learned potential PET-MAD, first guess at the structure, which DFT may not use (2 atoms): 10 s on 4 vCPUs (AMD EPYC).", "r²SCAN single point, 11 runs: from 1 s (2 atoms, 11×11×11 k-mesh, light settings) to 12 s (4 atoms, 512 k-points, spin-polarised, light settings) on 4 vCPUs, summing to 59 s.", "r²SCAN relaxation, 2 runs (2 atoms, 4 steps): 11 s (13×13×13 k-mesh) and 17 s (4,000 k-points) on 4 vCPUs (Intel Xeon 6975P-C).", "PBE0 relaxation (2 atoms, 864 k-points, 4 steps): 1.9 min on 16 vCPUs (Intel Xeon).", "Together these used 37 vCPU-minutes."]}}